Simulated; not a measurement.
{"property": "adsorption energy", "adsorbate": "CF3COOH", "adsorbate_name": "trifluoroacetic acid", "adsorbate_formula": "C2HF3O2", "surface": "bare Mo(110)", "series": ["Adsorption of the carboxylic acids, RCOOH, on bare Mo(110), changing the group R", "Adsorption of CF3COOH on the close-packed faces of bare metals, changing the metal", "Adsorption of CF3COOH on the metals, nitrides and oxides that meet in selective deposition, changing the surface"], "definition": "The energy of the slab with one adsorbate, less those of the relaxed clean slab and the free adsorbate, so that a negative one means binding. It has no zero-point, thermal or spin–orbit term.", "method": "Plane-wave PAW DFT, with a dipole correction and Gaussian smearing of 0.2 eV, extrapolated to none. r²SCAN+rVV10 relaxed the slabs at a cutoff of 570 eV with a Γ-centred 3×3 mesh. rev-vdW-DF2 and vdW-DF2 each relaxed the lowest structure and its references again, with no search of its own (so a looser form may be lower in it) and with the slab scaled to its own lattice, at 510 eV (570 for vdW-DF2). The free adsorbate is in a box, at Γ with 0.01 eV of smearing. The DFT code's cutoffs are the middle of a smooth edge, and its single points have its search for lower electronic states. The slab's runs have no spin.", "slab": "The slab was cut from the bulk crystal, with 4 atomic layers. The lowest 2 are held at the bulk's places. Its cell has 64 Mo, and one adsorbate on one side, which is 0.89 per nm².", "search": "The learned potential PET-MAD with D3 and another learned potential proposed poses from 240 starts and 48 further moves. DFT took a few steps in 10 trials, and went on to relax 3. The search was for the whole molecule, and didn't look for its reactions, whose products may lie much lower. Starts were put in contact, so a barrier may lie between the gas and a structure here.", "known_errors": "Against 16 measured energies of NH₃ and small organic molecules on Cu, Ag, Au and Pt, r²SCAN+rVV10 failed our check. It missed them by 0.22 eV on average (31% of their mean), always binding too strongly, and changes between like cases by 0.22 eV (42%). The other methods' errors in the energies were 11% in rev-vdW-DF2, 34% in vdW-DF2 and 55% in RPBE (4 cases). None of those adsorbates had F. Against the RPA on its own structures, on Cu, Ru, Mo and TiN, r²SCAN+rVV10 bound molecules more strongly by 0.42 eV on average (44%, in 38 cases), and atoms and radicals by 0.45 eV (12%, in 17). rev-vdW-DF2 did so by 21% and 13%. In 70 random cases, two searches that were at least as thorough as this one differed by over 0.05 eV in five (by up to 1.2 eV, or about 50%), and in a sixth only one of them found a minimum with the molecule whole. So a lower structure is missed in a few per cent or more. In 25 cases, 1.3 to 2 times the area moved the energy by 0.02 eV on average (1%), and 0.19 at most. On ten metallic faces two more held layers moved CO's and O's energies by 0.06 eV on average (2%), and by 0.13 at most.", "adsorption_energy_eV": {"r²SCAN+rVV10": -2.39, "rev-vdW-DF2": -2.1, "vdW-DF2": -1.65}, "agreement": "The 3 functionals agree on the sign. They span 0.74 eV, or 31% of r²SCAN+rVV10's value.", "log10_of_the_desorption_rate_per_s": {"about": "Only an estimate, which takes the binding energy for the barrier. Its prefactor of 1e16 per second is assumed, and could be off by two or three powers of ten. Each 0.1 eV of error in the energy is about another, and r²SCAN+rVV10 mostly binds too strongly, so the true rate is probably higher, and may lie outside the range. A reaction may come first.", "150 °C": {"r²SCAN+rVV10": -12, "range_over_the_functionals": [-12, -4]}, "300 °C": {"r²SCAN+rVV10": -5, "range_over_the_functionals": [-5, 1]}}, "in_r²SCAN+rVV10": {"geometry": {"about": "A bond here is a distance within 0.4 Å of the sum of two covalent radii, or 0.3 Å with H.", "binding": "1 of its C is bonded to 1 Mo of the surface; 1 of its O is bonded to 2 Mo of the surface; 1 of its O is bonded to 1 Mo of the surface.", "bonds_to_the_surface": {"adsorbate C (which had bonds to 1 C and 2 O) to surface Mo": {"ang": [2.21], "bond_index_ICOBI": [0.54]}, "adsorbate O (which had bonds to 1 C) to surface Mo": {"ang": [2.15, 2.17], "bond_index_ICOBI": [0.36, 0.35]}, "adsorbate O (which had bonds to 1 C and 1 H) to surface Mo": {"ang": [2.24], "bond_index_ICOBI": [0.27]}}, "height_of_its_lowest_O_over_the_outermost_Mo_ang": 1.63, "its_most_changed_bonds_free_and_adsorbed_ang": {"C–O": [[1.194, 1.408], [1.335, 1.456]], "C–C": [[1.545, 1.523]], "C–F": [[1.34, 1.356], [1.326, 1.34], [1.34, 1.338]]}, "largest_move_in_the_slab_but_for_H_ang": {"Mo": 0.15}, "shortest_distance_to_its_periodic_images_ang": 7.11}, "parts_of_the_energy_eV": {"straining_the_slab": 0.22, "straining_the_adsorbate": 3.54, "joining_the_two_in_those_shapes": -6.15}, "rVV10's_term_within_the_whole_eV": -0.44, "bader_charges_e": {"net_on_the_adsorbate's_atoms": -1.16, "at_its_closest_bonds_before_and_after": {"adsorbate C (which had bonds to 1 C and 2 O)": [1.75, 0.71], "adsorbate O (which had bonds to 1 C)": [-1.18, -1.16], "adsorbate O (which had bonds to 1 C and 1 H)": [-1.14, -1.15], "surface Mo": [-0.07, 0.2]}}, "dipole_of_the_free_adsorbate_debye": 2.21, "work_function_clean_and_covered_eV": [4.74, 4.78], "d_band_centre_of_the_clean_site_from_the_fermi_level_eV": {"Mo": -0.22}, "other_relaxed_structures": [{"binding": "1 of its C is bonded to 1 Mo of the surface; 1 of its O is bonded to 2 Mo of the surface; 1 of its O is bonded to 1 Mo of the surface.", "closest_bonds": ["adsorbate C (which had bonds to 1 C and 2 O) to surface Mo, 2.21 Å", "adsorbate O (which had bonds to 1 C) to surface Mo, 2.15 Å"], "energy_from_the_same_zero_eV": -2.27}, {"binding": "1 of its C is bonded to 1 Mo of the surface; 1 of its O is bonded to 3 Mo of the surface; 1 of its F is bonded to 1 Mo of the surface.", "closest_bonds": ["adsorbate C (which had bonds to 1 C and 2 O) to surface Mo, 2.18 Å", "adsorbate O (which had bonds to 1 C) to surface Mo, 2.14 Å"], "energy_from_the_same_zero_eV": -1.94}], "structure": {"about": "In Å, from the slab's nearest atom, with z along the outward normal.", "cell_ang": [[10.891, 0.0, 0.0], [-3.63, 10.268, 0.0], [0.0, 0.0, 28.0]], "adsorbate": ["O 0.13 -2.21 2.16", "C -1.26 -1.85 1.92", "O -1.33 -0.48 1.62", "C -1.99 -2.10 3.24", "F -1.99 -3.40 3.55", "F -1.38 -1.45 4.26", "F -3.26 -1.67 3.20", "H 0.54 -1.56 2.75"], "nearest_atoms_of_the_slab": ["Mo 0.00 0.00 0.00", "Mo -2.76 0.00 0.06", "Mo -1.89 -2.69 -0.03", "Mo 0.92 -2.64 0.11", "Mo -0.94 2.57 -0.04", "Mo -4.58 -2.61 -0.02", "Mo 2.67 -0.02 -0.02", "Mo -0.96 -5.18 -0.03", "Mo -0.94 -1.33 -2.13", "Mo 1.74 -5.16 -0.03"]}}, "as_the_other_functionals_relaxed_it": {"rev-vdW-DF2": {"lattice_longer_by_percent": 0.1, "bond_from_its_C_to_Mo_ang": 2.22}, "vdW-DF2": {"lattice_longer_by_percent": 2.7, "bond_from_its_C_to_Mo_ang": 2.27}}, "orbital_levels_from_the_vacuum_eV": {"about": "An empty level within 1.2 eV of the vacuum is left out.", "r²SCAN+rVV10": {"free_adsorbate": {"highest_filled": -7.88, "lowest_empty": -2.14}}}, "runs_below": "They are those on the slab with its adsorbate, and any that ran out of memory. The references' had like inputs, and are left out with their warnings. The first steps were stopped after six on purpose, which the DFT code can call a failure.", "run_times": ["relaxations with a learned potential, and not DFT (72 atoms): 30 s on one shared H100.", "search for poses with the learned potential PET-MAD-S 1.6.0 and D3 (72 atoms): 786 s on 16 vCPUs (AMD EPYC).", "r²SCAN+rVV10 first steps from several poses in the DFT code, 3 runs (72 atoms): 959 to 1,748 s each on 8 vCPUs (AMD EPYC).", "r²SCAN+rVV10 relaxation, 2 runs (72 atoms): 444 to 541 s each on 8 vCPUs (AMD EPYC).", "run in the DFT code that needed more memory, 2 runs: 310 to 515 s each on 8 vCPUs (AMD EPYC).", "r²SCAN+rVV10 single point (72 atoms): 511 s on 16 vCPUs (AMD EPYC).", "r²SCAN+rVV10 single point, 2 runs (72 atoms): 466 to 505 s each on 8 vCPUs (AMD EPYC).", "rev-vdW-DF2 relaxation (72 atoms): 279 s on 8 vCPUs (AMD EPYC).", "rev-vdW-DF2 single point (72 atoms): 129 s on 8 vCPUs (AMD EPYC).", "vdW-DF2 relaxation (72 atoms): 428 s on 8 vCPUs (AMD EPYC).", "vdW-DF2 single point (72 atoms): 72 s on 16 vCPUs (AMD EPYC)."]}